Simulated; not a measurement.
{"formula": "NiRhSn", "space_group": "P4/nmm", "property": "optical response and colour of a metal", "method": {"name": "r²SCAN", "program": "dft", "known_error": "In our tests on 21 metals, its reflectance near 633 nm missed the measured one by 4 percentage points in the median, but by 19 to 28 in copper, TiN and AuAl₂, and in an earlier test by 38 in VN."}, "notes": ["The spectrum is that of independent particles, without local fields or spin–orbit coupling. The free electrons' damping isn't calculated, but taken as 0.1 eV. The transitions between bands are smeared by 0.1 eV, and their lifetimes, which would smooth peaks and dips, are left out.", "A reflectance is a flat surface's at normal incidence, and the colour is that of its mirror reflection in daylight. They and ε are means over polarisations. The film is free-standing and has that mean ε, and the sunlight is AM1.5G. The sphere is far smaller than the wavelength, and a value for a range is a mean over photon energy.", "The lowest plasmon is taken as the first energy at which ε₁ rises through zero with an ε₂ under 2, or under 5 if that zero is sharp. The strongest peak of energy loss can lie far higher. Over 8 eV ε₁ often grazes zero, so the plasmon can be many eV wide, and another zero could have counted. Its energy hasn't been tested against measurement."], "structure": {"origin_choice": 2, "cell": {"a": 3.782, "c": 6.41}, "sites": [["Ni", "2a", 0.75, 0.25, 0], ["Rh", "2c", 0.25, 0.25, 0.3241], ["Sn", "2c", 0.25, 0.25, 0.7299]], "relaxed_in": "r²SCAN", "starting_structure": "a calculated one from the Alexandria database"}, "values": {"unscreened_plasma_energy_of_free_electrons_eV": 4.29, "least_unscreened_plasma_energy_over_polarisations_eV": 4.19, "polarisation_of_plasmon_and_onset": "none, as they are those of the mean ε", "lowest_plasmon_eV": 15.85, "interband_onset_eV": null, "reflectance_percent": {"450 nm": 47, "550 nm": 53, "633 nm": 55, "650 nm": 55}, "permittivity_at_633_nm": {"ε1": -0.7, "ε2": 21}, "interband_ε2": {"0.5 eV": 47, "0.75 eV": 41, "1 eV": 26, "1.25 eV": 19, "1.5 eV": 21, "2 eV": 20, "3 eV": 11, "5 eV": 8.9}, "plasmonic_quality_−ε1/ε2_at_633_nm": 0.03, "colour_CIELAB": {"L*": 78, "a*": -1, "b*": 5, "C*": 6}, "sunlight_absorbed_by_an_opaque_piece_percent": 44, "daylight_through_a_10_nm_film_percent": 25, "width_of_hyperbolic_range_eV": 0.0, "absorption_of_a_small_sphere_in_water_um2_per_um3": {"400 to 700 nm": 18, "700 to 1350 nm": 6.1}, "mean_interband_ε2_from_800_to_2500_nm": 29}, "ground_state": {"method": "r²SCAN", "program": "dft", "energy_above_hull_meV_per_atom": 128, "magnetic_order": "none"}, "notes_on_the_results": {"notes": ["The free electrons' plasma energy is 4.29 eV (4.2 across c and 4.5 along c). The mean ε₁ first rises through zero at 1.33 eV, but with an ε₂ of 19 that is too damped to count as a plasmon. The lowest zero that is sharp, or has little loss, is the plasmon at 15.85 eV.", "The mean ε₂ of the transitions between bands is already over 1 at 0.3 eV, the lowest energy that is looked at, so no onset is given. A clear window, in which it stays under 1 just above the plasmon, is looked for only where the plasmon lies under 5 eV.", "At 633 nm, depending on the polarisation, it reflects 57% across c and 49% along c, a contrast of 8 points.", "The absorption of a small sphere of it in water has no strong, clear peak between 0.5 and 5 eV, but rises to 53 μm² per μm³ by 5 eV. The sphere's plasmon needs ε₁ near −3.5 and a small ε₂.", "From 2.52 eV to 3.64 eV, ε₁ is negative for one polarisation and positive for another, and that is the widest of several such stretches. But to count as hyperbolic it has to be larger in size than ε₂ in both, and no such range is 0.05 eV wide. Within that stretch it comes nearest at 3.02 eV, where ε is −1.6 + 12i across c and 1.2 + 8.2i along c."]}, "run_times": {"this_property": ["r²SCAN single point with independent-particle optics (6 atoms, 640 k-points, 320-point k-mesh for the optics, 99 bands, k·p interpolation between the k-points): 36 s on 4 vCPUs (Intel Xeon)."]}}